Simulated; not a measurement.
{"formula": "MnFe4", "space_group": "I4/m", "property": "orbital make-up of the electronic states", "method": {"name": "r²SCAN, with Löwdin's projections of the states", "program": "our DFT code", "known_error": "In our tests on 61 crystals, our DFT code and VASP agreed within 0.05 eV on a centre and 1 point on a share nine times in ten, but another choice of orbitals often changes a share by 10 to 60% of itself, and typically moves a centre by 0.1 eV, or by 0.3 for an early metal's d and 0.7 for a metal's p."}, "notes": ["Our DFT code projects the states on free atoms' orbitals, made orthogonal by Löwdin's method, and our own script averages over energy, so counts and shares are approximate.", "A shell's centre is the mean energy of the middle 80% of its filled states, over all its element's atoms, and its marks are the means around their 10% and 90% points. Its count includes its share of the bonds, so a formally empty shell has one too.", "Energies are from the Fermi level, and states are counted down to −12 eV. A shell may have gaps between its marks, so its centre is a mean and needn't be a level. Weight in a distant band can pull a mark far out, and the centre too.", "Densities of states are of both spins, and are converged to about 5%, except beside narrow peaks and in dips. Those at the Fermi level are averaged over about 0.1 eV, so beside a steep edge they take in its tail.", "The rest of the states lies in shells that aren't named, such as most elements' outer s, or in no orbital, as between the atoms. Most metals' empty p shells aren't projected on, so their neighbours' counts and shares take in part of that weight.", "The remaining notes are on the crystal's structure and ground state.", "r²SCAN puts the magnetic metals Cr, Fe and Co too low in energy beside many of their compounds, so one that has been made can seem unstable, most of all where that element is among its competing phases.", "r²SCAN can give a metal moments that are too large, or that the real one lacks, and can choose the wrong order."], "caution": "The crystal's structure or ground state is in some doubt; see the notes after the results.", "values": {"filled_shells": {"Mn 3d": {"electrons_per_atom": 5.7, "centre_eV": -2.02, "lower_mark_eV": -4.1, "upper_mark_eV": -0.7}, "Fe 3d": {"electrons_per_atom": 6.8, "centre_eV": -2.31, "lower_mark_eV": -4.3, "upper_mark_eV": -0.6}}, "states_at_the_fermi_level_per_eV_per_atom": 0.76, "mean_states_per_eV_per_atom_in_ranges_from_the_fermi_level": {"−1.5 to 0 eV": 1.6, "−0.3 to 0 eV": 0.93, "0 to 0.3 eV": 0.63, "0 to 1.5 eV": 0.52}, "shares_at_the_fermi_level_percent": {"Fe 3d": 70, "Mn 3d": 13, "the rest": 17}, "states_at_the_fermi_level_per_eV_per_atom_of_its_element": {"Mn 3d": 0.5, "Fe 3d": 0.66}}, "structure": {"cell": {"a": 6.538, "c": 2.895}, "sites": [["Mn", "2a", 0, 0, 0], ["Fe", "8h", 0.1893, 0.3891, 0]], "relaxed_in": "r²SCAN", "starting_structure": "a calculated one from the Alexandria database"}, "ground_state": {"method": "r²SCAN", "program": "our DFT code", "energy_above_hull_meV_per_atom": 84, "magnetic_order": "ferromagnetic"}, "notes_on_the_results": {"notes": ["Within 1.5 eV of the Fermi level the density of states, per eV and atom and averaged over about 0.1 eV, is highest (2.34) at −1.15 eV. It stays above half of that from −2.33 to −0.48 eV, which reaches beyond those 1.5 eV. Within 1.5 eV of the Fermi level it is lowest (0.39) at +1.00 eV.", "The remaining notes are on the crystal's structure and ground state.", "The crystal's relaxation moved far from the starting structure."]}, "run_times": {"this_property": ["Our DFT code, r²SCAN single point with density of states (5 atoms, 13×13×13 k-mesh, 25×25×25 k-mesh for the density of states, spin-polarised): 78 s on 16 vCPUs (AMD EPYC)."]}}